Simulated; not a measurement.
{"formula": "Bi12GeO20", "space_group": "I23", "property": "relaxed structure and ground state", "method": {"name": "PBE0", "program": "dft", "in_general": "The crystal is relaxed with density functional theory in a plane-wave PAW code, using PBE0, a hybrid functional with a quarter of exact exchange, with spin. DFT starts from a learned potential's guess (PET-MAD or PET-OMat) where that lies near the starting structure, and from the starting structure too where the guess goes far. A few collinear magnetic orders are tried wherever a moment survives, and the relaxation keeps the starting symmetry unless such an order lowers it. All this is at 0 K, for perfectly ordered crystals, without zero-point energy, spin–orbit coupling, a Hubbard U or long-range dispersion forces. Here r²SCAN relaxes each crystal first and searches its magnetic orders. PBE0 then relaxes it again on a coarser k-mesh, and its energy is corrected to the usual mesh by the change that r²SCAN shows between the two. In HSE06, where we tested it, that leaves an error of about 2 meV per atom in an insulator, and up to 20 in a metal. Where both functionals give a crystal no moments and a gap of over 0.15 eV, and r²SCAN shows that the coarser mesh displaces its structure, that is corrected in the same way.", "caveats": ["Here k is in the reciprocal axes of the conventional cell. PBE0 is meant for wide gaps. In our tests, those that it put under 5 eV were 0.5 eV too wide on average, though ZnO's and AgCl's were a little too narrow.", "Spin–orbit coupling, which is left out, may narrow this gap. In our tests on 266 insulators with bismuth, pooled over methods from PBE and r²SCAN to hybrids and G₀W₀, it took 0.45 eV off the gap in the median, and up to 1.7."]}, "structure": {"cell": {"a": 10.209}, "sites": [["Bi", "24f", 0.0176, 0.1766, 0.6817], ["Ge", "2a", 0, 0, 0], ["O", "8c", 0.1, 0.1, 0.1], ["O", "8c", 0.3061, 0.3061, 0.3061], ["O", "24f", 0.0135, 0.3658, 0.2553]], "relaxed_in": "PBE0", "starting_structure": "a measured one from the Crystallography Open Database", "before_relaxation": {"space_group": "I23", "cell": {"a": 10.145}, "sites": [["Bi", "24f", 0.0157, 0.1759, 0.6816], ["Ge", "2a", 0, 0, 0], ["O", "8c", 0.0977, 0.0977, 0.0977], ["O", "8c", 0.3019, 0.3019, 0.3019], ["O", "24f", 0.0145, 0.3655, 0.2477]]}}, "values": {"volume_Å3_per_atom": 16.12, "density_g_per_cm3": 9.05, "formation_energy_eV_per_atom": -1.208, "band_gap_eV": 4.41, "least_direct_gap_eV": 4.74, "magnetic_order": "none"}, "measured": ["Measured at an unlisted temperature: a = 10.145 Å (Abrahams et al., Journal of Chemical Physics 47, 4034, 1967; COD 1534137). The relaxed volume is 1.9% larger. In the measured cell, the relaxed fractional coordinates put every atom within 0.08 Å of its measured place."], "notes_on_the_results": {"notes": ["Relaxed Bi₁₂GeO₂₀: space group I23, 33 atoms in the primitive cell, 16.12 Å³ per atom, 9.05 g/cm³", "Neighbours: Bi has 5 O (3 at 2.06 to 2.21 and 2 at 2.62 to 2.65 Å) [1 more O at 3.15 Å]. Ge has 4 O at 1.77 Å [GeO₄ tetrahedron]. O1 has 1 Ge at 1.77 Å and 3 Bi at 2.65 Å. O2 has 3 Bi at 2.21 Å. O3 has 3 Bi (1 at 2.06, 1 at 2.20 and 1 at 2.62 Å, the nearest two 122° apart). The shortest Bi–Bi distance is 3.62 Å and Bi–Ge 3.72 Å.", "Formation energy: −1.208 eV per atom, from rhombohedral Bi (space group R-3m), Ge (space group Fd-3m) and O₂ molecules.", "Magnetism: no moments.", "r²SCAN had relaxed the crystal to 16.04 Å³ per atom.", "Band gap (PBE0): 4.41 eV, indirect, from Γ to H. The least direct gap is 4.74 eV, at a point near k = (0.53, 0, 0). Spin–orbit coupling, which is left out, may narrow this gap. In our tests on 266 insulators with bismuth, pooled over methods from PBE and r²SCAN to hybrids and G₀W₀, it took 0.45 eV off the gap in the median, and up to 1.7. On this structure r²SCAN's gap is 3.03 eV, and its least direct gap is 3.35 eV. Here k is in the reciprocal axes of the conventional cell. PBE0 is meant for wide gaps. In our tests, those that it put under 5 eV were 0.5 eV too wide on average, though ZnO's and AgCl's were a little too narrow."]}, "run_times": {"this_calculation": ["r²SCAN single point, 2 runs (33 atoms, 3×3×3 k-mesh): 37 s and 85 s (spin-polarised) on 4 vCPUs.", "r²SCAN single point (33 atoms, 5×5×5 k-mesh): 8 s on 16 vCPUs (AMD EPYC).", "r²SCAN relaxation, 2 runs (33 atoms): 31 s (5×5×5 k-mesh, 2 steps) and 46 s (3×3×3 k-mesh, 7 steps) on 16 vCPUs (Intel Xeon).", "PBE0 relaxation (33 atoms, 3×3×3 k-mesh, 7 steps): 10 min on 16 vCPUs (AMD EPYC).", "r²SCAN single point with band energies, 3 runs (33 atoms, 3×3×3 k-mesh): from 19 s (bands at 19 k-points) to 35 s (bands at 25 k-points) on 16 vCPUs (AMD EPYC), summing to 80 s.", "PBE0 single point with band energies (33 atoms, 3×3×3 k-mesh, bands at 2 k-points): 2.3 min on 16 vCPUs (AMD EPYC).", "Together these used 4.3 vCPU-hours."]}}